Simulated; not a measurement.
{"series": "Ti(CH3CH(CH3)O)3(CH3C(CH3)O)* → Ti(CH3CH(CH3)O)3* + CH3C(CH3)O*, on the clean faces of conductors", "what_changes": "the face", "about": "These values are gathered from the members' own records, and the series may have further members that aren't given here. A pair of members is compared in the methods that have both. The methods disagree on it if two put it in opposite orders, each by more than any stated margin, and it's otherwise too close to tell if one is within that margin. Signs are counted likewise. A percentage is null where the mean size is within the margin. Agreement between methods doesn't show that they're right.", "quantities": [{"quantity": "the reaction's energy, in eV", "methods_and_checks": ["Plane-wave PAW DFT. rev-vdW-DF2 made the structures and vibrations, from starts that learned potentials proposed, and r²SCAN+rVV10, optB88-vdW and RPBE are single points on those structures. optB88-vdW is close kin to rev-vdW-DF2, so their agreement shows little, and RPBE has no dispersion, so it binds large fragments too weakly. A star marks what is adsorbed. Each fragment is alone in its cell on a clean face, where a film that grows is crowded and rough. Energies are electronic, with no zero-point energy unless they say so. Against 9 binding energies of H, O and small molecules on Ru, Rh and Ir, derived from measurements, the mean absolute error was 0.33 eV (29% of the mean size) in rev-vdW-DF2, 0.49 (43%) in r²SCAN+rVV10, 0.33 (29%) in optB88-vdW and 0.29 (25%) in RPBE. In rev-vdW-DF2, all of them were too strong. RPBE's error is mostly that of NH₃ and two alkanes, which it binds too weakly or not at all. In rev-vdW-DF2, 7 differences between them of over 0.2 eV (0.61 on average) were 25% off, and 100% had the right sign. So rev-vdW-DF2 missed our pass mark (0.2 eV and 25%, with differences under 50% off and 85% right in sign). Trends between faces are barely tested. No measured case had a halogen, a precursor or a large ligand, or was on Mo or a compound. In all 26 whole reactions that were checked against tabulated enthalpies (of metal halides, carbonyls and RuO₄), all four methods put the way from the gaseous precursor to the film too far uphill, by a mean 1.6 to 1.9 eV a molecule (47% to 57% of the mean size). Their spread doesn't show this error, and how it's shared among the steps is unknown."], "members": [{"member": "Al₃Ti(110)", "rev-vdW-DF2": 0.56, "r²SCAN+rVV10": 0.67, "optB88-vdW": 0.63, "RPBE": 0.08}, {"member": "C49-TiSi₂(021)", "note": "CH3C(CH3)O* moves an atom of the slab by 0.86 Å, so it doesn't simply lie on the face as that was cut.", "rev-vdW-DF2": 0.15, "r²SCAN+rVV10": 0.17, "optB88-vdW": 0.23, "RPBE": 0.25}, {"member": "C54-TiSi₂(111)", "rev-vdW-DF2": -0.27, "r²SCAN+rVV10": -0.2, "optB88-vdW": -0.18, "RPBE": -0.49}, {"member": "C54-TiSi₂(131)", "rev-vdW-DF2": -1.17, "r²SCAN+rVV10": -1.16, "optB88-vdW": -1.14, "RPBE": -1.87}, {"member": "TiN(100)", "rev-vdW-DF2": 1.23, "r²SCAN+rVV10": 1.44, "optB88-vdW": 1.28, "RPBE": 0.21}, {"member": "Ti₅Si₃(0001)", "note": "Ti(CH3CH(CH3)O)3(CH3C(CH3)O)* has no spin in r²SCAN+rVV10, which would make the slab a stronger magnet. Its energy includes rev-vdW-DF2's change with spin less the clean slab's, of -0.01 eV. Ti(CH3CH(CH3)O)3(CH3C(CH3)O)* had the program's warning on its electronic state: unconfirmed state. Ti(CH3CH(CH3)O)3* has no spin in r²SCAN+rVV10, which would make the slab a stronger magnet. Its energy includes rev-vdW-DF2's change with spin less the clean slab's, of 0.00 eV. Ti(CH3CH(CH3)O)3* had the program's warning on its electronic state: unconfirmed state. CH3C(CH3)O* has no spin in r²SCAN+rVV10, which would make the slab a stronger magnet. Its energy includes rev-vdW-DF2's change with spin less the clean slab's, of -0.03 eV. CH3C(CH3)O* had the program's warning on its electronic state: unconfirmed state.", "rev-vdW-DF2": -1.63, "r²SCAN+rVV10": -1.64, "optB88-vdW": -1.49, "RPBE": -1.7}, {"member": "γ-TiAl(110)", "rev-vdW-DF2": 0.07, "r²SCAN+rVV10": 0.16, "optB88-vdW": 0.13, "RPBE": -0.26}], "agreement": {"margin": 0.05, "all methods but RPBE": {"on_each_member's_sign": {"agree": 7, "disagree": 0}, "on_each_pair's_order": {"agree": 20, "disagree": 0, "too_close_to_tell": 1}}, "all methods": {"on_each_member's_sign": {"agree": 6, "disagree": 1}, "on_each_pair's_order": {"agree": 17, "disagree": 2, "too_close_to_tell": 2}}, "r²SCAN+rVV10 against rev-vdW-DF2": {"on_each_member's_sign": {"agree": 7, "disagree": 0}, "on_each_pair's_order": {"agree": 20, "disagree": 0, "too_close_to_tell": 1}, "mean_difference": 0.0714, "mean_absolute_difference_as_percent_of_the_mean_size": 10.2, "mean_absolute_difference_in_changes_between_members_as_percent_of_their_mean_size": 7.5}, "optB88-vdW against rev-vdW-DF2": {"on_each_member's_sign": {"agree": 7, "disagree": 0}, "on_each_pair's_order": {"agree": 21, "disagree": 0}, "mean_difference": 0.0743, "mean_absolute_difference_as_percent_of_the_mean_size": 10.2, "mean_absolute_difference_in_changes_between_members_as_percent_of_their_mean_size": 3.5}, "RPBE against rev-vdW-DF2": {"on_each_member's_sign": {"agree": 6, "disagree": 1}, "on_each_pair's_order": {"agree": 18, "disagree": 2, "too_close_to_tell": 1}, "mean_difference": -0.389, "mean_absolute_difference_as_percent_of_the_mean_size": 57.5, "mean_absolute_difference_in_changes_between_members_as_percent_of_their_mean_size": 39.2}}}, {"quantity": "the barrier, as the rise from the reactants to the highest of them, the top and the products, in eV", "methods_and_checks": ["Plane-wave PAW DFT. rev-vdW-DF2 made the structures and vibrations, from starts that learned potentials proposed, and r²SCAN+rVV10, optB88-vdW and RPBE are single points on those structures. optB88-vdW is close kin to rev-vdW-DF2, so their agreement shows little, and RPBE has no dispersion, so it binds large fragments too weakly. A star marks what is adsorbed. Each fragment is alone in its cell on a clean face, where a film that grows is crowded and rough. Energies are electronic, with no zero-point energy unless they say so. Against 15 barriers of small molecules on Ru, Rh, Ir and NiAl, derived from measurements (three are those of functionals that match molecular beams, one of them RPBE), the mean absolute error was 0.41 eV (46% of the mean size) in rev-vdW-DF2, 0.50 (55%) in r²SCAN+rVV10, 0.35 (39%) in optB88-vdW and 0.16 (18%) in RPBE. On average rev-vdW-DF2 put the 7 from the gas 0.56 eV (77%) too low, the 5 splittings on the surface 0.29 eV (31%) too low and the 3 recombinations 0.28 eV (22%) too high. In rev-vdW-DF2, 29 differences between them of over 0.2 eV (0.87 on average) were 58% off, and 86% had the right sign. So rev-vdW-DF2 missed our pass mark (0.2 eV and 25%, with differences under 50% off and 85% right in sign). RPBE met it. Trends between faces are barely tested. No measured case had a halogen, a precursor or a large ligand, or was on Mo or a silicide. In all 26 whole reactions that were checked against tabulated enthalpies (of metal halides, carbonyls and RuO₄), all four methods put the way from the gaseous precursor to the film too far uphill, by a mean 1.6 to 1.9 eV a molecule (47% to 57% of the mean size). Their spread doesn't show this error, and how it's shared among the steps is unknown."], "members": [{"member": "Al₃Ti(110)", "rev-vdW-DF2": 1.04, "r²SCAN+rVV10": 1.14, "optB88-vdW": 1.04, "RPBE": 0.92}, {"member": "C49-TiSi₂(021)", "note": "CH3C(CH3)O* moves an atom of the slab by 0.86 Å, so it doesn't simply lie on the face as that was cut. ", "rev-vdW-DF2": 1.34, "r²SCAN+rVV10": 1.47, "optB88-vdW": 1.36, "RPBE": 1.71}, {"member": "C54-TiSi₂(111)", "rev-vdW-DF2": 0.75, "r²SCAN+rVV10": 0.8, "optB88-vdW": 0.76, "RPBE": 0.73}, {"member": "C54-TiSi₂(131)", "rev-vdW-DF2": 0.77, "r²SCAN+rVV10": 0.82, "optB88-vdW": 0.81, "RPBE": 0.43}, {"member": "TiN(100)", "rev-vdW-DF2": 1.61, "r²SCAN+rVV10": 1.95, "optB88-vdW": 1.63, "RPBE": 0.99}, {"member": "Ti₅Si₃(0001)", "note": "Ti(CH3CH(CH3)O)3(CH3C(CH3)O)* has no spin in r²SCAN+rVV10, which would make the slab a stronger magnet. Its energy includes rev-vdW-DF2's change with spin less the clean slab's, of -0.01 eV. Ti(CH3CH(CH3)O)3(CH3C(CH3)O)* had the program's warning on its electronic state: unconfirmed state. Ti(CH3CH(CH3)O)3* has no spin in r²SCAN+rVV10, which would make the slab a stronger magnet. Its energy includes rev-vdW-DF2's change with spin less the clean slab's, of 0.00 eV. Ti(CH3CH(CH3)O)3* had the program's warning on its electronic state: unconfirmed state. CH3C(CH3)O* has no spin in r²SCAN+rVV10, which would make the slab a stronger magnet. Its energy includes rev-vdW-DF2's change with spin less the clean slab's, of -0.03 eV. CH3C(CH3)O* had the program's warning on its electronic state: unconfirmed state. The top has no spin in r²SCAN+rVV10, which would make the slab a stronger magnet. Its energy includes rev-vdW-DF2's change with spin less the clean slab's, of 0.00 eV. The top had the program's warning on its electronic state: unconfirmed state.", "rev-vdW-DF2": 0.25, "r²SCAN+rVV10": 0.32, "optB88-vdW": 0.3, "RPBE": 0.09}, {"member": "γ-TiAl(110)", "rev-vdW-DF2": 1.08, "r²SCAN+rVV10": 1.19, "optB88-vdW": 1.09, "RPBE": 0.93}], "agreement": {"margin": 0.05, "all methods but RPBE": {"on_each_member's_sign": {"agree": 7, "disagree": 0}, "on_each_pair's_order": {"agree": 19, "disagree": 0, "too_close_to_tell": 2}}, "all methods": {"on_each_member's_sign": {"agree": 7, "disagree": 0}, "on_each_pair's_order": {"agree": 18, "disagree": 1, "too_close_to_tell": 2}}, "r²SCAN+rVV10 against rev-vdW-DF2": {"on_each_member's_sign": {"agree": 7, "disagree": 0}, "on_each_pair's_order": {"agree": 19, "disagree": 0, "too_close_to_tell": 2}, "mean_difference": 0.121, "mean_absolute_difference_as_percent_of_the_mean_size": 12.4, "mean_absolute_difference_in_changes_between_members_as_percent_of_their_mean_size": 19.2}, "optB88-vdW against rev-vdW-DF2": {"on_each_member's_sign": {"agree": 7, "disagree": 0}, "on_each_pair's_order": {"agree": 19, "disagree": 0, "too_close_to_tell": 2}, "mean_difference": 0.0214, "mean_absolute_difference_as_percent_of_the_mean_size": 2.2, "mean_absolute_difference_in_changes_between_members_as_percent_of_their_mean_size": 3.9}, "RPBE against rev-vdW-DF2": {"on_each_member's_sign": {"agree": 7, "disagree": 0}, "on_each_pair's_order": {"agree": 18, "disagree": 1, "too_close_to_tell": 2}, "mean_difference": -0.149, "mean_absolute_difference_as_percent_of_the_mean_size": 26.0, "mean_absolute_difference_in_changes_between_members_as_percent_of_their_mean_size": 65.5}}}]}